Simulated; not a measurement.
{"formula": "ScHf2Pd4Ge4", "space_group": "Immm", "property": "Bader charges", "method": {"name": "r²SCAN, with Bader's analysis of the density", "program": "our DFT code", "known_error": "In our tests on over 100 crystals, our DFT code's and VASP's mean charges of an element differed by 0.01 e in the median, and by about 0.3 e at most, in perchlorates, where our DFT code's match a calculation with all the electrons."}, "notes": ["Sites are numbered by element in the order of the structure's list, and are given only where an element's atoms differ by 0.05 e or more.", "A Bader charge is not an oxidation state: in a salt it's usually smaller, and in an alloy it also counts how the atoms share the space.", "Our own script averages the atoms' charges, and gives any maximum of the density on a bond between two like atoms of a non-metal or metalloid to those atoms.", "Electrons between the atoms, as in an electride, count as an atom's unless the density has a maximum there.", "The values leave out spin–orbit coupling."], "structure": {"cell": {"a": 4.007, "b": 6.976, "c": 13.342}, "sites": [["Sc", "2a", 0, 0, 0], ["Hf", "4j", 0.5, 0, 0.3765], ["Pd", "8l", 0, 0.2953, 0.3253], ["Ge", "4h", 0, 0.1868, 0.5], ["Ge", "4i", 0, 0, 0.2149]], "relaxed_in": "r²SCAN", "starting_structure": "a calculated one from the Open Quantum Materials Database"}, "values": {"mean_charges_e": {"Sc": 1.58, "Hf": 1.7, "Pd": -0.74, "Ge": -0.5}, "charges_of_unlike_sites_e": {"Ge1": -0.9, "Ge2": -0.11}, "mean_basin_volumes_Å3": {"Sc": 12.4, "Hf": 14.2, "Pd": 18.3, "Ge": 18.2}}, "ground_state": {"method": "r²SCAN", "program": "our DFT code", "energy_above_hull_meV_per_atom": 46, "magnetic_order": "none"}, "run_times": {"this_property": ["Our DFT code, r²SCAN single point with Bader charges (11 atoms, 480 k-points): 1.7 min on 4 vCPUs (Intel Xeon)."]}}